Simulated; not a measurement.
{"formula": "Sc3GaC", "space_group": "Pm-3m", "property": "vacancy", "of": {"defect": "C vacancy", "charge": 0}, "method": {"name": "r²SCAN supercell, relaxed in a fixed cell", "program": "dft", "known_error": "In 25 pure metals the vacancy's energy was 0.3 eV from the measured one on average and up to 1.1 eV off; no alloy or metallic compound was checked, and of magnetic compounds only two oxides, whose O vacancies were 0.3 and 0.9 eV too high."}, "notes": ["It is in a supercell of 50 atoms that repeats every 10.0 Å.", "In the compound the chemical potential of C is at most its element's, and wherever it is lower, the vacancy costs less by as much."], "caution": "Some of these results are doubtful; see the notes after them.", "values": {"formation_energy_with_its_atom_put_in_its_element_eV": 2.26, "the_same_with_no_atom_moved_eV": 2.44, "element_as": "graphite (space group P6_3/mmc)", "change_of_net_moment_muB": 0.0}, "structure": {"cell": {"a": 4.467}, "sites": [["Sc", "3c", 0, 0.5, 0.5], ["Ga", "1a", 0, 0, 0], ["C", "1b", 0.5, 0.5, 0.5]], "relaxed_in": "r²SCAN", "starting_structure": "a calculated one from the Materials Project"}, "ground_state": {"method": "r²SCAN", "program": "dft", "energy_above_hull_meV_per_atom": 0, "magnetic_order": "none"}, "notes_on_the_results": {"notes": ["Relaxing moves the nearest atoms: 6 Sc by 0.05 Å outwards.", "The defect shifts the Fermi level of so small a cell, so the energy can lie 0.5 eV above a lone defect's.", "A learned potential (PET-OMat) gave DFT its first guess, and found no other low minimum by pushing the atoms around this vacancy.", "The remaining notes are on the crystal's structure and ground state.", "The ground state's bands, in r²SCAN, touch or overlap only slightly, and that functional can close a real gap."]}, "run_times": {"this_property": ["The learned potential PET-OMat, relaxations of a supercell with a vacancy (49 atoms, 1 defect position): 44 s on 16 vCPUs (AMD EPYC).", "r²SCAN relaxation in a fixed cell, 2 runs (3×3×3 k-mesh, 4 steps): 35 s (50 atoms) and 40 s (49 atoms) on 16 vCPUs (AMD EPYC).", "r²SCAN single point, 4 runs (49 atoms): from 29 s (3×3×3 k-mesh) to 2.6 min (180 k-points) on 16 vCPUs (AMD EPYC), summing to 5.2 min.", "r²SCAN single point, 2 runs (5 atoms): 10 s (270 k-points) and 41 s (1,800 k-points) on 4 vCPUs (AMD EPYC).", "Together these used 2.0 vCPU-hours.", "Its runs, timed or not, include those on the perfect crystal, but not any shared ones behind its element's energy."]}}